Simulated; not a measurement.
{"formula": "Mg2GaCr3S8", "space_group": "R-3m", "property": "magnetic ground state among collinear orders", "method": {"name": "r²SCAN", "program": "dft", "known_error": "On insulators without a U in our tests, it told rightly whether a magnet has a net moment or is an antiferromagnet in 124 of 135, missed measured ordered moments by 0.4 μB on average, and gave an order to 9 of 22 that really have none. Its competing phases and elements may have used one too. Put on one zero, their energies agreed within 0.13 meV per atom in nine of ten, but about one magnetic run in fifty ended in another state."}, "notes": ["The moments are spins alone, and a site's is that within a sphere whose radius is about 0.4 of its atom's shortest bond.", "A label such as S1 counts that element's sites, in the structure's order."], "caution": "Some of these results are doubtful; see the notes after them.", "values": {"magnetic_order": "antiferromagnetic", "kind_of_order_is_decided_in_this_method": true, "net_moment_μB_per_formula_unit": 0.0, "site_moments_μB": {"Cr": [2.78, -2.78], "S1": [0.07, -0.07], "S2": [0.05, -0.05]}, "list_of_orders": [{"order": "the ground state's order (spins opposed in none of the Cr–Cr pairs at 3.61 Å and half at 6.25 Å)", "energy_meV_per_magnetic_atom": -9.4}, {"order": "parallel spins", "energy_meV_per_magnetic_atom": 0}, {"order": "spins opposed in 1/3 of the Cr–Cr pairs at 3.61 Å and half at 6.25 Å", "energy_meV_per_magnetic_atom": 7.8}, {"order": "spins opposed in 2/3 of the Cr–Cr pairs at 3.61 Å and half at 6.25 Å", "energy_meV_per_magnetic_atom": 20}]}, "structure": {"cell": {"a": 7.217, "c": 17.694}, "sites": [["Mg", "6c", 0, 0, 0.3756], ["Ga", "3a", 0, 0, 0], ["Cr", "9d", 0.5, 0, 0.5], ["S", "6c", 0, 0, 0.2378], ["S", "18h", 0.151, 0.849, 0.0887]], "relaxed_in": "r²SCAN", "starting_structure": "a calculated one from the Materials Project"}, "ground_state": {"method": "r²SCAN", "program": "dft", "energy_above_hull_meV_per_atom": 28}, "notes_on_the_results": {"notes": ["By their coarse meshes of k-points, the list's energies can be several meV off.", "Spins are parallel out to 3.61 Å, and opposed in half of the Cr–Cr pairs at 6.25 Å and in half at 7.22 Å. The spins form alternating (001) layers, 5.9 Å apart.", "This is the lowest state found from eight collinear starts. The list's distances and energies, per Cr, are from rougher runs with fewer k-points, on the structure relaxed from parallel spins. With the full k-points, and relaxed only where that promised a gain, this state lies 9.4 meV per Cr below parallel spins. Relaxing this order promised next to no gain, so its structure is the one to which the parallel start relaxed. The list leaves out further states, from +21 up.", "Without a U, the gap in r²SCAN of a compound with moments on an open d shell can be several times too narrow."]}}